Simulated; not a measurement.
{"formula": "CsAuCl3", "space_group": "I4/mmm", "property": "a U for most anions' p and metals' d shells, and the gap", "method": {"name": "ACBN0, starting from the crystal as relaxed in r²SCAN+rVV10", "program": "Octopus 16.4; Quantum ESPRESSO 7.5", "run_in": "PBEsol+U by ACBN0", "as_run": ["Octopus calculated a U, less its J, for each shell below, from its own orbitals and occupations by ACBN0, self-consistently in PBEsol, without spin or spin–orbit coupling and with no atom moved."], "by_quantity": ["band gap: PBEsol with ACBN0's U's"], "in_general": "ACBN0 gives most anions' p shells and most metals' filled or filling d shells a U, from their Hartree–Fock energy, self-consistently in PBEsol without spin–orbit coupling. Its orbitals aren't orthogonalised, which can change gaps by 1 eV. A magnet starts from its ground state's order, and its orbitals' states aren't searched. On 67 crystals, four magnetic, our tests missed measured gaps by 0.5 eV on average, and by up to 2.4. Octopus calculates the U's and the bands, and Quantum ESPRESSO checks the gap with the same U's. Our own scripts read the gaps from them."}, "notes": ["Octopus calculated a U, less its J, for each shell below, from its own orbitals and occupations by ACBN0, self-consistently in PBEsol, without spin or spin–orbit coupling and with no atom moved.", "The band edges were sought on the k-mesh, and at the ground state's own edges and nearest valleys."], "values": {"band_gap_by_ACBN0_in_eV": 0.23, "mean_U_of_the_most_electronegative_anion's_p_shell_by_ACBN0_in_eV": 3.5}, "structure": {"cell": {"a": 7.342, "c": 10.799}, "sites": [["Cs", "4d", 0, 0.5, 0.25], ["Au", "2a", 0, 0, 0], ["Au", "2b", 0, 0, 0.5], ["Cl", "4e", 0, 0, 0.2143], ["Cl", "8h", 0.2744, 0.2744, 0]], "relaxed_in": "r²SCAN+rVV10", "starting_structure": "a measured one from the Crystallography Open Database"}, "notes_on_the_results": {"notes": ["Hubbard U: Au1 5d 2.72, Au2 5d 2.71, Cl1 3p 3.26 and Cl2 3p 3.64 eV. No other shell gets one. A state counts towards a U by its share on that shell, so the U is smaller, often by half, where the shell's band mixes with another.", "Band gap: those U's give 0.23 eV (Quantum ESPRESSO, which checks it, gives 0.23 eV). It is indirect, and the least direct one is 0.29 eV. In plain PBEsol, on the same structure, the gap is 0.34 eV."]}, "run_times": {"this_calculation": ["Octopus, PBEsol ACBN0 self-consistent DFT+U ground state with a second run without U (10 atoms, 2×2×2 k-mesh, 44×44×44 real-space grid): 12 min on 16 vCPUs (AMD EPYC)."]}}